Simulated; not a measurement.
{"formula": "Cs2Sb2OF10", "space_group": "P2/c", "property": "Mössbauer parameters", "of": {"nucleus": "121Sb"}, "method": {"name": "r²SCAN", "program": "dft", "known_error": "In our tests its isomer shifts missed 16 measured ones by 0.5 mm/s on average, and its quadrupole couplings missed 83 measured ones of various elements, three of them Sb's, by 10% in the median."}, "notes": ["The parameters are for atoms at rest. Velocities are for the γ ray of 37.13 keV. The coupling is eQVzz, for the ground level's tabulated quadrupole moment Q of −543 mb (Stone, IAEA, INDC(NDS)-0833, 2021).", "The isomer shift is against InSb, from the density at the nucleus by a straight line that is fitted to the measured shifts of 16 sites. In our tests that line put InSb itself at +0.47 mm/s, and not at zero. How well it ranks similar crystals hasn't been tested.", "Spin–orbit coupling is left out, which can move the gradients at and beside Sb. In our tests it moved some heavy elements' by next to nothing, and Bi's in Bi₂Se₃ by over half.", "The remaining notes are on the crystal's structure and ground state.", "The gap of a halide in r²SCAN is typically 25 to 35% too narrow, by our tests."], "values": {"sites": {"Sb": {"isomer_shift_mm_per_s": 9.69, "quadrupole_coupling_mm_per_s": 2.73, "Vzz_1e21_V_per_m2": -6.23, "asymmetry": 0.48, "Vzz_axis": "along its bonds to F and O"}}}, "structure": {"cell": {"a": 7.474, "b": 5.232, "c": 13.978, "beta": 100.27}, "sites": [["Cs", "4g", 0.2624, 0.1041, 0.0908], ["Sb", "4g", 0.2075, 0.4861, 0.8327], ["O", "2e", 0, 0.3649, 0.25], ["F", "4g", 0.082, 0.1849, 0.8595], ["F", "4g", 0.142, 0.3638, 0.4467], ["F", "4g", 0.2909, 0.3417, 0.7237], ["F", "4g", 0.3467, 0.2161, 0.3177], ["F", "4g", 0.4171, 0.3475, 0.9141]], "relaxed_in": "r²SCAN", "starting_structure": "a calculated one from the Materials Project"}, "ground_state": {"method": "r²SCAN", "program": "dft", "energy_above_hull_meV_per_atom": 0, "magnetic_order": "none"}, "notes_on_the_results": {"notes": ["By Löwdin's projections, Sb's valence shell holds 0.89 s and 1.52 p electrons, of which the p orbital along the axis of Vzz holds 0.53 electrons, and the two across it 0.49 each on average. These counts move charge from anions to cations, so they compare only between sites with like neighbours, and to about 0.03 electron. In our tests an imbalance of under 0.2 electron followed the gradient poorly. In a few test crystals an s electron was worth about −19 mm/s of shift, and a p electron +1."]}, "run_times": {"this_property": ["r²SCAN single point with electric field gradients (30 atoms, 80 k-points): 22 s on 16 vCPUs (AMD EPYC).", "r²SCAN single point (30 atoms, 80 k-points): 30 s on 16 vCPUs (AMD EPYC).", "Together these used 14 vCPU-minutes."]}}